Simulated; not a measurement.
{"series": "Layers of iPr-dad* (iPr-dad is 1,4-diisopropyl-1,4-diazabutadiene, C8H16N2), on the faces of conductors", "what_changes": "the face", "about": "These values are gathered from the members' own records, and the series may have further members that aren't given here. A pair of members is compared in the methods that have both. The methods disagree on it if two put it in opposite orders, each by more than any stated margin, and it's otherwise too close to tell if one is within that margin. Signs are counted likewise. A percentage is null where the mean size is within the margin. Agreement between methods doesn't show that they're right.", "quantities": [{"quantity": "the rise in the mean energy of a copy from a lone one to 1.5 a nm², with the layer's energy taken as linear between the calculated counts, in eV", "methods_and_checks": ["Plane-wave PAW DFT. rev-vdW-DF2 made the structures and vibrations, from starts that learned potentials proposed, and r²SCAN+rVV10, optB88-vdW and RPBE are single points on those structures. optB88-vdW is close kin to rev-vdW-DF2, so their agreement shows little. RPBE has no dispersion, so it binds large fragments too weakly, to the slab and to each other. A star marks what is adsorbed. Energies are electronic, with no zero-point energy unless they say so. PET-MAD ran with D3 dispersion. Each layer is the lowest that was found with every copy whole and touching the slab, and with no atom of the slab over about 1.8 Å from its site. It has to repeat with the cell, so an order that doesn't fit is missed. Copies may not come within bonding distance, of about 1.25 single bonds, except by metal, Si or B atoms, or as bare P. Nothing here tests a layer against breaking up, or against a compound of the film. Against the 7 densest layers seen in vacuum on Ru and Rh, the mean absolute error was 0.10 of a layer (17% of the mean size) in rev-vdW-DF2, 0.14 (23%) in r²SCAN+rVV10, 0.10 (17%) in optB88-vdW and 0.08 (14%) in RPBE. Ours end where one more molecule binds by under 30 kT, partly at assumed temperatures, and Cl's and Br's were 56% and 31% too dense in rev-vdW-DF2, though slow sticking may limit the measured ones. Against 2 measured falls of binding with coverage on Ru, the mean absolute error was 0.18 eV (41% of the mean size) in rev-vdW-DF2, 0.15 (34%) in r²SCAN+rVV10, 0.18 (40%) in optB88-vdW and 0.07 (16%) in RPBE. So rev-vdW-DF2 met our pass mark (20% in the layers, and 0.2 eV and 50% in the falls). No measured case was of a large ligand, or on Mo or a compound."], "members": [{"member": "Co(0001)", "note": "Its own record lists doubts.", "rev-vdW-DF2": 0.08, "r²SCAN+rVV10": 0.06, "optB88-vdW": 0.05, "RPBE": 0.29}, {"member": "CoAl(110)", "note": "Its own record lists doubts.", "rev-vdW-DF2": 0.16, "r²SCAN+rVV10": 0.12, "optB88-vdW": 0.1, "RPBE": 0.44}, {"member": "CoSi(100)", "note": "Its own record lists doubts.", "rev-vdW-DF2": 0.22, "r²SCAN+rVV10": 0.24, "optB88-vdW": 0.15, "RPBE": 0.52}, {"member": "CoSi₂(110)", "r²SCAN+rVV10": 0.22, "optB88-vdW": 0.15, "RPBE": 0.26}, {"member": "CoSi₂(111)", "rev-vdW-DF2": 0.24, "r²SCAN+rVV10": 0.33, "optB88-vdW": 0.15, "RPBE": 0.33}, {"member": "Ni(111)", "note": "Its own record lists doubts.", "r²SCAN+rVV10": 0.23, "optB88-vdW": 0.16, "RPBE": 0.33}, {"member": "NiAl(100)", "rev-vdW-DF2": 0.17, "r²SCAN+rVV10": 0.16, "optB88-vdW": 0.13, "RPBE": 0.4}, {"member": "NiAl(110)", "rev-vdW-DF2": 0.11, "r²SCAN+rVV10": 0.11, "optB88-vdW": 0.07, "RPBE": 0.33}, {"member": "NiSi(010)", "note": "Its own record lists doubts. ", "r²SCAN+rVV10": 0.16, "optB88-vdW": 0.16, "RPBE": 0.56}, {"member": "NiSi(111)", "note": "Its own record lists doubts. ", "r²SCAN+rVV10": 0.36, "optB88-vdW": 0.26, "RPBE": 0.49}, {"member": "NiSi₂(111)", "note": "Its own record lists doubts.", "rev-vdW-DF2": 0.22, "r²SCAN+rVV10": 0.22, "optB88-vdW": 0.17, "RPBE": 0.53}, {"member": "δ-Ni₂Si(100)", "note": "It includes a rebuilding of the face, and so isn't only the copies' effect on each other.", "rev-vdW-DF2": 0.28, "r²SCAN+rVV10": 0.35, "optB88-vdW": 0.18, "RPBE": 0.36}]}]}